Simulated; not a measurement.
{"fragment": "CH3CH(CH2)OH", "formula": "C3H7O", "face": "W(110)", "about": "Part of a network of reactions for the thermal atomic layer deposition of W on itself. The slab was cut from the crystal at rev-vdW-DF2's lattice (a = 3.172 Å), and is 6.7 Å thick, with its lowest 50% of atoms held. In rev-vdW-DF2's tests of this slab with Cl, CO and an adatom, a finer k-mesh than the energies' moved an energy of adsorption by up to 0.04 eV (2.1%), a wider cell (where the site was the same) by 0.010 eV (0.5%), and more held layers by 0.02 eV (0.8%), where the percentages are of those energies' mean size.", "method": "Plane-wave PAW DFT. rev-vdW-DF2 made the structures and vibrations, from starts that learned potentials proposed, and r²SCAN+rVV10, optB88-vdW and RPBE are single points on those structures. optB88-vdW is close kin to rev-vdW-DF2, so their agreement shows little, and RPBE has no dispersion, so it binds large fragments too weakly. A star marks what is adsorbed. Each fragment is alone in its cell on a clean face, where a film that grows is crowded and rough. Energies are electronic, with no zero-point energy unless they say so. The slab is W64, with its lowest 32 atoms held, in a cell of 1.14 nm² by 25 Å, with a dipole correction. Its k-mesh is 3×3 for structures and 3×3 for energies, which are extrapolated from a Gaussian smearing of 0.2 eV. Each energy had a search for lower electronic states. rev-vdW-DF2's also tested for a magnet, and the other methods have spin only where it found one. Free molecules and solids were relaxed in rev-vdW-DF2 too, in cells and meshes of their own, and each method has one cutoff for them and the slab. Atoms count as bonded within 1.22 times the sum of their covalent radii plus 0.1 Å, and hollows of different stacking aren't told apart. Wavenumbers are with the slab held still, so by the reduced mass the stretch of a bond to one of its atoms is too low, by up to about half where that atom is much the lighter.", "search": "The learned potential PET-MAD relaxed 112 starts, which were made by docking it at random sites. It then tried 64 changes to the lowest. Another learned potential relaxed 144 more starts. DFT relaxed 5 of the proposed structures.", "known_errors": ["Against 9 binding energies of H, O and small molecules on Ru, Rh and Ir, derived from measurements, the mean absolute error was 0.33 eV (29% of the mean size) in rev-vdW-DF2, 0.49 (43%) in r²SCAN+rVV10, 0.33 (29%) in optB88-vdW and 0.29 (25%) in RPBE. In rev-vdW-DF2, all of them were too strong. RPBE's error is mostly that of NH₃ and two alkanes, which it binds too weakly or not at all. In rev-vdW-DF2, 7 differences between them of over 0.2 eV (0.61 on average) were 25% off, and 100% had the right sign. So rev-vdW-DF2 missed our pass mark (0.2 eV and 25%, with differences under 50% off and 85% right in sign). Trends between faces are barely tested. No measured case had a halogen, a precursor or a large ligand, or was on Mo or a compound.", "A random 75 early fragments were searched again, about three times as hard and from another seed. In rev-vdW-DF2 that found a state over 0.1 eV lower (3% of a mean formation energy) in 6 of them, by at most 0.8 eV. The larger ones among them had had about 50 to 65 starts on PET-MAD, where later ones have 112."], "formation_energy_eV": {"reaction": "3 CH4(g) + H2O(g) → CH3CH(CH2)OH* + 3.5 H2(g)", "rev-vdW-DF2": 1.26, "r²SCAN+rVV10": 1.3, "optB88-vdW": 1.26, "RPBE": 2.72, "range": "1.46 eV, 89% of their mean size (0.04 eV without RPBE)", "signs": "agree"}, "in_rev-vdW-DF2": {"bonded": "C to 2 W; H to 1 W; O to 1 W", "bonds_to_the_slab_Å": {"C1–W(s)": [2.34, 2.42], "H3–W(s)": [2.15], "O10–W(s)": [2.21]}, "own_bonds_Å": {"C1–C4": 1.52, "C4–C6": 1.52, "C4–O10": 1.48}, "bader_charge_e": -0.46, "bader_charges_e": {"C1": -0.43, "C4": 0.41, "C6": 0.02, "O10": -1.1}, "work_function_eV": {"clean": 5.02, "with_it": 4.03}, "d_band_centre_of_the_bonded_atoms_when_clean_eV": 0.0, "largest_move_of_a_slab_atom_Å": 0.08, "wavenumbers_cm-1": "52 105 117 204 210 248 261 329 379 474 523 563 781 891 952 1025 1032 1102 1170 1184 1293 1315 1335 1359 1437 1439 2555 2905 2917 2940 3007 3024 3581", "poses_and_their_eV_above_it_on_the_structures_mesh": [["C to 2 W; H to 1 W; O to 1 W", 0.0], ["C to 2 W; H to 1 W; O to 2 W", 0.04], ["C to 3 W; H to 1 W (×2); C to 1 W; O to 1 W", 0.16], ["C to 3 W; H to 1 W (×2); C to 1 W", 0.31]], "structure_Å": "C1 0.00 0.00 2.02; H2 0.58 0.81 2.49; H3 0.73 -0.87 2.16; C4 -1.21 -0.27 2.90; H5 -1.84 0.63 2.95; C6 -0.86 -0.76 4.30; H7 -0.25 -1.67 4.25; H8 -0.29 0.02 4.83; H9 -1.76 -0.97 4.89; O10 -2.00 -1.33 2.24; H11 -2.86 -1.46 2.69; W(s) -0.39 1.26 0.08; W(s) 0.57 -1.27 0.05; W(s) -2.26 -1.32 0.05"}, "run_times": ["a search for a fragment's poses with the learned potential PET-MAD (75 atoms): 494 s on 16 vCPUs (Intel Xeon).", "relaxations with a learned potential, and not DFT (75 atoms): 21 s on one shared H100.", "rev-vdW-DF2 relaxation of a slab, 6 runs (64 to 75 atoms): 78 to 287 s each on 16 vCPUs (AMD EPYC, Intel Xeon).", "rev-vdW-DF2 single point on a slab, with a search for lower electronic states, 3 runs (64 to 75 atoms): 122 to 322 s each on 16 vCPUs (AMD EPYC, Intel Xeon).", "r²SCAN+rVV10 single point on a slab, with a search for lower electronic states, 2 runs (64 to 75 atoms): 151 to 256 s each on 16 vCPUs (AMD EPYC, Intel Xeon).", "optB88-vdW single point on a slab, with a search for lower electronic states, 2 runs (64 to 75 atoms): 45 to 66 s each on 16 vCPUs (AMD EPYC).", "RPBE single point on a slab, with a search for lower electronic states, 2 runs (64 to 75 atoms): 29 to 111 s each on 16 vCPUs (AMD EPYC, Intel Xeon).", "rev-vdW-DF2 force constants of an adsorbate by finite differences in the DFT code, 2 runs (75 atoms): 1,154 to 2,095 s each on 16 vCPUs (AMD EPYC, Intel Xeon)."]}